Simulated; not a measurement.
{"material": "Im-3m Cr(100) on Fm-3m PbS(100)", "family": "metals on semiconductors and insulators", "design": {"substrate": "PbS", "film": "Cr", "fit": 1}, "method": "One abrupt interface between two stoichiometric slabs in vacuum, at 0 K, with the film strained to the substrate. Indices are on the axes of each space group's standard setting. Each crystal was relaxed beforehand in r²SCAN+rVV10 in VASP. The learned potential PET-MAD ranked its faces and endings, and with D3 chose the arrangement, and but for magnetic metals and some other magnets set the film's thinning and inner displacements and each slab's far face, which DFT holds as they are. r²SCAN+rVV10 in our DFT code (PAW, 480 eV, dipole correction) relaxed up to 6 Å on each side of the interface, and the same atoms of each slab alone, for up to three pairs of endings. The values are those of the pair with the highest work of separation less the cost of its two cuts, which is the potential's less what the bare slabs gain in DFT. Band edges are those of the unstrained bulk crystals in HSE06, plus any spin–orbit shift, lined up by the atoms' potentials in each slab's middle, and followed to the interface along any field there. The spin–orbit shifts of PbS are HSE06's own, on that build. They're how far the whole zone's edges move, against the mean potential, when the coupling is turned on.", "check_against_measurements": {"summary": "The barriers were compared with published measurements on 249 pairs, whatever face was measured and with a pair's two barriers related by its measured gap, and were 0.45 eV off for electrons and 0.53 for holes (root mean square), with the largest misses on wide gaps. Their differences between two substrates under one metal beat predicting none, though for electrons only narrowly without the gaps of over 5 eV, but those between two metals on one substrate didn't: they were 0.44 eV off against 0.38, though 70% of those measured at 0.2 eV or more had the right sign. The works were compared with those of 62 pairs, mostly from liquid drops on ceramics or glass and then raised by 28% (the median by which the solid metals' calculated surface energies exceed their liquids' measured surface tensions), and were 0.76 J/m² too high on average, most of all on nitrides, SiC and diamond, and their differences were worse than predicting none (1.04 against 0.54 J/m²). The dipole is unchecked. Where two metals' barriers were calculated to differ by 0.65 eV or more, the measured difference was typically a third of that, so a ranking of metals is the calculation's, and may not hold in real contacts. The 25 electron barriers that were calculated at 0.6 eV or less, with 1.5 eV or more for holes, were 0.5 eV too low on average. About a fifth of the library was added after this comparison: most of its magnets, ordered alloys and semimetals, every crystal of over 24 atoms, and those with Pr, Nd or a noble gas. Eleven electron barriers with those metals, seven of them Cr's, were then 0.77 eV off, or 0.43 without Cr on BN, which was 2.2 eV too low. Three more were stopped unfinished.", "properties": {"electron barrier": {"bar": "missed, with an error in a change of substrate of 0.63 eV, against a bar of 0.40 and 1.31 for predicting no change", "least_change_taken_as_resolved": "0.65 eV"}, "hole barrier": {"bar": "missed, with an error in a change of substrate of 0.80 eV, against a bar of 0.40 and 1.71 for predicting no change", "least_change_taken_as_resolved": "0.8 eV"}}, "failed": {"a barrier's change between two metals on one substrate": "an error of 0.44 eV, against a bar of 0.40 and 0.38 for predicting no change", "work of separation": "an error in a change of 1.04 J/m², against a bar of 0.45 and 0.54 for predicting no change"}}, "known_limit": "Against measurements of liquid metals on crystals with a gap, this method's works of separation did worse than predicting no change. They are those of ideal, clean faces, and can be many times the measured ones, above all on diamond, SiC and nitrides. Our DFT code often warns that a k-mesh, which is shifted off Γ, lacks the crystal's symmetry. For 107 bulk crystals with that warning, the HSE06 gaps were within 0.1 eV of VASP's. Its effect on the slabs is untested.", "warnings": ["r²SCAN makes chromium's moments several times too large, and its real order is a spin-density wave, so these values needn't be real chromium's.", "Chromium's calculated lattice constant is 2.3% over the measured one, so the strains aren't real chromium's.", "Nothing tests how far the two crystals would react in time, or whether this interface could be grown. Other faces, endings or oxygen contents can give very different values."], "caution": "Some of these results are doubtful; see the notes after them.", "substrate": {"formula": "PbS", "space_group": "Fm-3m", "lattice_lengths_A": [5.944, 5.944, 5.944], "face": "(100)", "cells_in_the_ending": 1, "outer_planes_before_relaxing": "PbS, PbS at 3.0 Å", "on_the_relaxed_bare_face": "each element's outermost atom lies at a depth of 0.0 Å for Pb and 0.0 Å for S", "hse06_gap_eV": 0.3, "r2scan_rvv10_gap_without_spin_orbit_coupling_eV": 0.59, "spin_orbit_coupling_included": true, "bare_ionisation_energy_eV": 4.4, "bare_electron_affinity_eV": 4.1}, "film": {"formula": "Cr", "space_group": "Im-3m", "lattice_lengths_A": [2.951, 2.951, 2.951], "face": "(100)", "cells_in_the_ending": 1, "outer_planes_before_relaxing": "Cr, Cr at 1.5 Å, Cr at 3.0 Å", "space_group_note": "The group is that without the spins. The cell was relaxed in a magnetic order of lower symmetry.", "note": "The lattice lengths are the unstrained crystal's, and the bare levels the strained film's.", "bare_work_function_eV": 3.84}, "fit": "2 cells of Cr(100) on 1 of PbS(100), with [01-1] along [011], in 17.7 Å² and 32 atoms; the film is strained by +0.7% and +0.7% in the plane and −0.8% along its normal", "values": {"electron_barrier_eV": null, "hole_barrier_eV": null, "work_of_separation_J_per_m2": 1.65, "shortest_distance_across_A": 2.32, "interface_dipole_eV": null}, "standard_errors": {"electron_barrier_eV": null, "hole_barrier_eV": null, "interface_dipole_eV": null}, "definitions": {"electron_barrier_eV": "The substrate's conduction edge less the Fermi level.", "hole_barrier_eV": "The Fermi level less the substrate's valence edge.", "work_of_separation_J_per_m2": "The energy to part the interface into two relaxed slabs, with the film still strained.", "shortest_distance_across_A": "The shortest distance between an atom of the substrate and one of the film.", "interface_dipole_eV": "How far joining raises the film's levels against the substrate's, from where a common vacuum level puts them.", "standard_errors": "Rough allowances for tied endings, a field in a slab, charge in r²SCAN's bands or a semimetal's gap on the k-mesh. They aren't statistical, and leave out the method's own error."}, "search": ["the learned potential PET-MAD, with D3's dispersion, relaxed 32 placings, and has a work of separation of 3.52 J/m² for this one", "PbS ends, before relaxing and in one cell of its face, in PbS, PbS at 3.0 Å", "Cr ends, before relaxing and in one cell of its face, in Cr, Cr at 1.5 Å, Cr at 3.0 Å", "the potential has no spin, and was given V in place of Cr", "in the search, magnetic Cr kept its bulk's structure throughout"], "other_endings": [], "bonding": "shortest distance across 2.32 Å (Cr–S, the film's atom first); contacts within 1.17 times their covalent radii and 0.7 Å of both atoms' shortest: Cr–S 28.3 per nm² at 2.32–2.51 Å", "magnetism": ["bulk Cr is antiferromagnetic, with 2.7 µB on Cr, which came lowest from 3 collinear starts in VASP's r²SCAN before it was relaxed, by 293 meV for each magnetic atom; longer and non-collinear orders weren't tried, and the real crystal's may differ", "in our DFT code's spheres, which differ from VASP's, its magnetic atoms nearest the interface have 2.2 to 2.3 µB on Cr, against 3.3 µB on Cr at the bare face; inside the slab they have 2.6 µB on Cr", "Cr's cells are counted as magnetic ones, and its slab's moments needn't cancel", "with spins started as in the bulk, the joined cell has −1.9 µB, and its parts 0.0"], "moments_of_the_structures_atoms_bohr_magnetons": [-0.0, -0.0, -0.0, -0.0, -0.0, -0.0, -0.0, -0.0, -0.0, 0.0, -0.0, -0.01, -0.01, 0.01, -0.07, -0.04, -3.32, 2.67, -2.5, 2.55, -2.55, 2.5, -2.53, 2.31, -3.31, 2.67, -2.48, 2.55, -2.52, 2.49, -2.34, 2.25], "structure": {"cell_A": [[4.203, 0.0, 0.0], [0.0, 4.203, 0.0], [0.0, 0.0, 46.08]], "symbols": "Pb S Pb S Pb S Pb S Pb S Pb S Pb S Pb S Cr Cr Cr Cr Cr Cr Cr Cr Cr Cr Cr Cr Cr Cr Cr Cr", "substrate_atoms": 16, "positions_from_the_learned_potential_A": [[2.11, 2.1, 6.53], [0.01, 0.01, 6.58], [0.0, 4.2, 9.35], [2.11, 2.1, 9.31], [2.1, 2.1, 12.46], [0.0, 0.0, 12.46], [0.0, 0.0, 15.43], [2.1, 2.1, 15.43], [2.1, 2.1, 18.4], [0.0, 0.0, 18.4], [0.0, 0.0, 21.38], [2.1, 2.1, 21.38], [2.1, 2.1, 24.27], [0.01, 0.01, 24.22], [2.12, 4.18, 27.11], [0.01, 2.08, 28.34], [2.12, 4.18, 39.55], [2.12, 2.08, 38.09], [2.12, 4.18, 36.62], [2.12, 2.08, 35.16], [2.12, 4.18, 33.7], [2.12, 2.08, 32.23], [2.12, 4.18, 30.77], [2.12, 2.08, 29.31], [0.01, 2.08, 39.55], [0.01, 4.18, 38.09], [0.01, 2.08, 36.62], [0.01, 4.18, 35.16], [0.01, 2.08, 33.7], [0.01, 4.18, 32.23], [0.01, 2.08, 30.77], [0.01, 4.18, 29.31]], "relaxed_positions_A": [[2.11, 2.1, 6.53], [0.01, 0.01, 6.58], [0.0, 4.2, 9.35], [2.11, 2.1, 9.31], [2.1, 2.1, 12.46], [0.0, 0.0, 12.46], [0.0, 0.0, 15.43], [2.1, 2.1, 15.43], [2.1, 2.1, 18.4], [0.0, 0.0, 18.4], [0.0, 0.0, 21.38], [2.1, 2.1, 21.38], [2.1, 2.09, 24.22], [0.0, 0.0, 24.22], [2.12, 4.18, 27.1], [0.01, 2.08, 28.3], [2.12, 4.18, 39.59], [2.12, 2.08, 38.12], [2.12, 4.18, 36.66], [2.12, 2.08, 35.2], [2.12, 4.18, 33.72], [2.12, 2.08, 32.24], [2.12, 4.18, 30.77], [2.12, 2.08, 29.28], [0.01, 2.08, 39.59], [0.01, 4.18, 38.12], [0.01, 2.08, 36.66], [0.01, 4.18, 35.2], [0.01, 2.08, 33.73], [0.01, 4.18, 32.24], [0.01, 2.08, 30.82], [0.01, 4.18, 29.28]], "largest_force_eV_per_A": 0.055}, "notes_on_the_results": {"warnings": ["Spin–orbit coupling may close or invert PbS's gap, so its edges may be out by a few tenths of an eV.", "The joined cell has rearranged, moving an atom of S in PbS by 2.3 Å, and another search could end elsewhere.", "The comparison with measurements had no search of the whole zone, and took every spin–orbit shift from r²SCAN, so it doesn't test how the edges of PbS are found here."], "why_null": "Values of electron_barrier_eV, hole_barrier_eV and interface_dipole_eV that aren't known to be sound are left out."}, "run_times": ["structure search with the learned potential PET-MAD and D3 (32 atoms): 103 s on 16 vCPUs (AMD EPYC).", "r²SCAN+rVV10 potentials and edges of a bulk crystal in our DFT code (2 atoms): 5 s on 16 vCPUs (AMD EPYC).", "HSE06 band edges of a bulk crystal in our DFT code (2 atoms): 8 s on 16 vCPUs (AMD EPYC).", "r²SCAN+rVV10 relaxation of a slab in our DFT code, 3 runs (16 to 32 atoms): 15 to 98 s each on 16 vCPUs (AMD EPYC, Intel Xeon).", "r²SCAN+rVV10 single point of a slab in our DFT code, 3 runs (16 to 32 atoms): 12 to 160 s each on 16 vCPUs (AMD EPYC, Intel Xeon).", "HSE06 band edges of PbS, at listed points and over the zone, in our DFT code (2 atoms): 9 s on 16 vCPUs (AMD EPYC).", "HSE06 band edges of PbS over the zone, without and with spin–orbit coupling, each started from r²SCAN, in our DFT code (2 atoms): 54 s on 16 vCPUs (Intel Xeon)."]}